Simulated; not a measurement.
{"film": "amorphous Ga–Zn oxide (Ga:Zn = 1:5)", "defect": "one added H", "method": "Plane-wave PAW DFT in VASP 6.6.1, with the potentials In_d, Ga_d_GW, Zn, O and H, at 450 eV, in a periodic amorphous cell of about 72 metal atoms, made self-consistent at the one k-point (¼, ¼, ¼). Each run begins with a rough one in PBEsol, which in a charged cell gives a BRMIX warning, as it starts from neutral atoms. Every run is a single point at a structure that r²SCAN relaxed in our DFT code, in a cell that a learned potential had quenched. A defect's structure is a minimum from a search about one site. It needn't be the lowest there, nor its charge the stable one. The cell has one defect for about 100 O, and a uniform background cancels any charge. Its O are matched to the perfect film's by the least movement, which also names any vacant site, and a distance from the defect is from the nearest of that site and its H. The O K edge is the absorption of X-rays by one O's 1s electron, in the dipole approximation, as the mean of three polarisations. The cell is made self-consistent, without spin, with a whole 1s electron or half of one taken from that O and from the cell, in the meta-GGA r²SCAN or LAK. With that density held, the empty levels are found at four special k-points. A line's energy is its level, plus the cost in total energy of the whole hole in the same functional, plus one constant for each method, which puts crystalline ZnO's highest peak at 537.6 eV, the median of seven published spectra, which span 1.1 eV. Lines are Gaussians, 1 eV wide at half height, and there are no vibrations or excitations of a second electron. Everything is for 528 to 548 eV. The edge is where the cross-section first reaches 0.25 Mb, the mean energy is weighted by it, and a peak is a maximum that stands out by 3% of the highest. An initial-state shift is the depth of r²SCAN's 1s level with no hole, less the mean in the perfect cell. For that, the levels of the half of the atoms that lie furthest from the defect are aligned with the perfect cell's. The O is the hydroxyl's, or at a vacancy the one within 4 Å whose level the vacancy changes most, up or down. It's compared with the O at the same site of the perfect film. A film's spectrum would be the mean over all its O. The initial-state shifts aren't corrected for the charged defect's periodic images or background. In, Ga and Zn count as bonded to O within 2.65, 2.35 and 2.5 Å, and to H within 2.45, 2.2 and 2.25, and H to O within 1.3. Sites with no such form, which can be most of them, give no value. Two sites that lead to one form count once, and a quantity is over those that have it in all its methods.", "film's_making": "The film is modelled by 7 cubic, periodic and stoichiometric cells of 150 atoms, with no surface and no hydrogen of their own. A learned potential cooled each from a melt, at 30 K/ps from 1,900 to 700 K, at no pressure. Most compositions were cooled more slowly, but those like this one then tend to crystallise. 1 more of this film's cells was dropped for beginning to crystallise. r²SCAN relaxed the cells to zero pressure, though a cube keeps a shear stress of about 1 GPa, and aged them: it put a vacancy (neutral, and +2) or a proton at each O, or a hydride beside each metal atom, relaxed, undid that and relaxed again, and kept any form that was over 0.04 eV lower with no O–O or metal–metal bond. A wider search can still find lower ones. A sputtered or ALD film isn't made so, and its structure may differ.", "known_errors": "At three sites in r²SCAN with a whole hole, a 3×3×3 mesh in place of the four k-points changed the cross-section by 1% on average, and moved the edge and peaks by at most 0.1 eV, though a faint peak can come or go. No larger cell was tried, and no second code has repeated a spectrum.", "lab_check": "Six measured peaks of crystalline β-Ga₂O₃, In₂O₃ and Mg(OH)₂ were compared with our nearest ones. On the scale that we had fixed beforehand, from the highest peaks of ZnO and MgO, r²SCAN's with a whole hole were 1.0 eV off on average, or 30% of the peaks' spacing, which misses our bar of 15%. That matched different peaks of MgO, so after seeing the spectra we set the scale here on ZnO alone. On it the miss is 0.5 eV (15%) with a whole hole in either functional, which is no fresh test. Half a hole does as well on the oxides, but gives no separate first peak in the hydroxide. The heights weren't checked, and we found no measured spectrum of a film like these or of a defect.", "summary_of": "O K edges", "density_g/cm³": 5.27, "cells": 7, "the change from the perfect film in the edge of a hydroxyl's O at charge +1, in eV": {"values": 28, "how_many_of_those_are_of_a_form_that": {"leaves a lasting rearrangement of the film": 10, "lies over another that a wider search found at its site": 2}, "mean": {"r²SCAN, whole hole": 1.69, "r²SCAN, half a hole": 2.01, "LAK, whole hole": 1.74}, "standard_deviation": {"r²SCAN, whole hole": 0.28, "r²SCAN, half a hole": 0.3, "LAK, whole hole": 0.33}, "least": {"r²SCAN, whole hole": 1.0, "LAK, whole hole": 0.79}, "most": {"r²SCAN, whole hole": 2.12, "r²SCAN, half a hole": 2.57, "LAK, whole hole": 2.23}, "mean_by_the_atom's_neighbours,_or_for_a_hydroxyl's_H_by_its_O's": {"GaZn2 (5 values)": {"r²SCAN, whole hole": 1.57, "r²SCAN, half a hole": 1.91, "LAK, whole hole": 1.51}, "Zn3 (19 values)": {"r²SCAN, whole hole": 1.72, "r²SCAN, half a hole": 2.06, "LAK, whole hole": 1.77}}}, "the change from the perfect film in the mean energy of a hydroxyl's O at charge +1, in eV": {"values": 28, "how_many_of_those_are_of_a_form_that": {"leaves a lasting rearrangement of the film": 10, "lies over another that a wider search found at its site": 2}, "mean": {"r²SCAN, whole hole": 0.86, "r²SCAN, half a hole": 1.31, "LAK, whole hole": 0.89}, "standard_deviation": {"r²SCAN, whole hole": 0.22, "r²SCAN, half a hole": 0.21, "LAK, whole hole": 0.24}, "least": {"r²SCAN, whole hole": 0.53, "r²SCAN, half a hole": 0.97, "LAK, whole hole": 0.5}, "most": {"r²SCAN, whole hole": 1.36, "r²SCAN, half a hole": 1.87, "LAK, whole hole": 1.42}, "mean_by_the_atom's_neighbours,_or_for_a_hydroxyl's_H_by_its_O's": {"GaZn2 (5 values)": {"r²SCAN, whole hole": 0.86, "r²SCAN, half a hole": 1.28, "LAK, whole hole": 0.89}, "Zn3 (19 values)": {"r²SCAN, whole hole": 0.84, "r²SCAN, half a hole": 1.29, "LAK, whole hole": 0.87}}}, "the edge of a hydroxyl's O at charge +1, in eV": {"values": 28, "how_many_of_those_are_of_a_form_that": {"leaves a lasting rearrangement of the film": 10, "lies over another that a wider search found at its site": 2}, "mean": {"r²SCAN, whole hole": 533.64, "r²SCAN, half a hole": 533.84, "LAK, whole hole": 533.58}, "standard_deviation": {"r²SCAN, whole hole": 0.26, "r²SCAN, half a hole": 0.29, "LAK, whole hole": 0.32}, "least": {"r²SCAN, whole hole": 533.11, "r²SCAN, half a hole": 533.21, "LAK, whole hole": 532.79}, "most": {"r²SCAN, half a hole": 534.42}, "mean_by_the_atom's_neighbours,_or_for_a_hydroxyl's_H_by_its_O's": {"GaZn2 (5 values)": {"r²SCAN, whole hole": 533.73, "r²SCAN, half a hole": 534.01, "LAK, whole hole": 533.61}, "Zn3 (19 values)": {"r²SCAN, whole hole": 533.63, "r²SCAN, half a hole": 533.85, "LAK, whole hole": 533.56}}}, "the mean energy of a hydroxyl's O at charge +1, in eV": {"values": 28, "how_many_of_those_are_of_a_form_that": {"leaves a lasting rearrangement of the film": 10, "lies over another that a wider search found at its site": 2}, "mean": {"r²SCAN, whole hole": 539.48, "r²SCAN, half a hole": 540.19, "LAK, whole hole": 539.44}, "standard_deviation": {"r²SCAN, whole hole": 0.23, "r²SCAN, half a hole": 0.22, "LAK, whole hole": 0.25}, "least": {"r²SCAN, whole hole": 539.1, "r²SCAN, half a hole": 539.85, "LAK, whole hole": 539.01}, "most": {"r²SCAN, whole hole": 540.04, "r²SCAN, half a hole": 540.68, "LAK, whole hole": 540.04}, "mean_by_the_atom's_neighbours,_or_for_a_hydroxyl's_H_by_its_O's": {"GaZn2 (5 values)": {"r²SCAN, whole hole": 539.34, "r²SCAN, half a hole": 540.08, "LAK, whole hole": 539.32}, "Zn3 (19 values)": {"r²SCAN, whole hole": 539.51, "r²SCAN, half a hole": 540.22, "LAK, whole hole": 539.47}}}}